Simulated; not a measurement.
{"formula": "CuGeO3", "space_group": "R-3", "property": "shifts of the vibrations at Γ with pressure", "method": {"name": "harmonic modes at Γ, from force constants by displacements in r²SCAN, in cells with 2% less and more volume, with the shape and atoms relaxed, in the same magnetic order", "program": "The DFT code, with our own scripts for the modes and their slopes", "known_error": "We haven't tested a magnet's slopes against measurement, but in 14 insulators without moments, half of 62 measured slopes, all under 10 cm⁻¹ per GPa, were met within 0.4."}, "notes": ["A Grüneisen parameter is −d ln ν/d ln V, and a slope is that times the frequency over the bulk modulus, both at zero pressure and 0 K.", "In our tests, two codes' Grüneisen parameters differed by up to 0.15 for lines above 170 cm⁻¹, and mostly by up to 0.4 for those from 90 to 150, and none under 90 was compared. For a line near 90 cm⁻¹ that pressure softens fast, they were −5.9 and −4.4.", "Polar modes are taken at their transverse frequencies.", "The remaining notes are on the crystal's structure and ground state.", "r²SCAN can choose the wrong magnetic order, or give one to a crystal that really has none."], "caution": "The crystal's structure or ground state is in some doubt; see the notes after the results.", "values": {"highest_mode_slope_cm-1_per_GPa": 2.6, "highest_mode_gruneisen_parameter": 0.22, "least_gruneisen_parameter_of_modes_from_50_cm-1": -3.2, "modes": [{"frequency_cm-1": 68, "symmetry": "Ag", "allowed_in": "Raman", "gruneisen_parameter": -3.2, "slope_cm-1_per_GPa": -3.0, "kinetic_energy_and_motion": "Ge 49%, O 37%"}, {"frequency_cm-1": 73, "symmetry": "Au", "allowed_in": "infrared", "gruneisen_parameter": -2.7, "slope_cm-1_per_GPa": -2.6, "kinetic_energy_and_motion": "Cu 53%, O 33%"}, {"frequency_cm-1": 76, "symmetry": "Eg", "allowed_in": "Raman", "gruneisen_parameter": -2.4, "slope_cm-1_per_GPa": -2.4, "kinetic_energy_and_motion": "O 48%, Ge 41%"}, {"frequency_cm-1": 102, "symmetry": "Eu", "allowed_in": "infrared", "gruneisen_parameter": -1.2, "slope_cm-1_per_GPa": -1.7, "kinetic_energy_and_motion": "Cu 51%, O 33%, Ge 16%"}, {"frequency_cm-1": 118, "symmetry": "Ag", "allowed_in": "Raman", "gruneisen_parameter": -1.2, "slope_cm-1_per_GPa": -1.9, "kinetic_energy_and_motion": "Cu 93%"}, {"frequency_cm-1": 122, "symmetry": "Au", "allowed_in": "infrared", "gruneisen_parameter": -0.3, "slope_cm-1_per_GPa": -0.5, "kinetic_energy_and_motion": "O 48%, Cu 27%, Ge 24%"}, {"frequency_cm-1": 130, "symmetry": "Eg", "allowed_in": "Raman", "gruneisen_parameter": -0.4, "slope_cm-1_per_GPa": -0.8, "kinetic_energy_and_motion": "Cu 81%"}, {"frequency_cm-1": 141, "symmetry": "Au", "allowed_in": "infrared", "gruneisen_parameter": 0.0, "slope_cm-1_per_GPa": -0.1, "kinetic_energy_and_motion": "O 48%, Cu 32%, Ge 20%"}, {"frequency_cm-1": 143, "symmetry": "Eu", "allowed_in": "infrared", "gruneisen_parameter": -0.4, "slope_cm-1_per_GPa": -0.8, "kinetic_energy_and_motion": "Ge 48%, Cu 29%, O 24%"}, {"frequency_cm-1": 145, "symmetry": "Ag", "allowed_in": "Raman", "gruneisen_parameter": -0.4, "slope_cm-1_per_GPa": -0.8, "kinetic_energy_and_motion": "Ge 53%, O 32%, Cu 15%"}, {"frequency_cm-1": 159, "symmetry": "Eg", "allowed_in": "Raman", "gruneisen_parameter": -0.3, "slope_cm-1_per_GPa": -0.7, "kinetic_energy_and_motion": "O 44%, Ge 42%"}, {"frequency_cm-1": 162, "symmetry": "Eu", "allowed_in": "infrared", "gruneisen_parameter": -0.1, "slope_cm-1_per_GPa": -0.3, "kinetic_energy_and_motion": "Cu 58%, Ge 23%, O 19%"}, {"frequency_cm-1": 165, "symmetry": "Eg", "allowed_in": "Raman", "gruneisen_parameter": -0.7, "slope_cm-1_per_GPa": -1.6, "kinetic_energy_and_motion": "O 79%"}, {"frequency_cm-1": 175, "symmetry": "Ag", "allowed_in": "Raman", "gruneisen_parameter": -0.52, "slope_cm-1_per_GPa": -1.2, "kinetic_energy_and_motion": "O 46%, Cu 41%"}, {"frequency_cm-1": 180, "symmetry": "Ag", "allowed_in": "Raman", "gruneisen_parameter": 0.0, "slope_cm-1_per_GPa": 0.0, "kinetic_energy_and_motion": "O 61%, Ge 33%"}, {"frequency_cm-1": 190, "symmetry": "Eg", "allowed_in": "Raman", "gruneisen_parameter": -0.01, "slope_cm-1_per_GPa": 0.0, "kinetic_energy_and_motion": "Cu 46%, O 38%, Ge 16%"}, {"frequency_cm-1": 193, "symmetry": "Au", "allowed_in": "infrared", "gruneisen_parameter": -0.46, "slope_cm-1_per_GPa": -1.2, "kinetic_energy_and_motion": "O 50%, Cu 27%, Ge 22%"}, {"frequency_cm-1": 199, "symmetry": "Eu", "allowed_in": "infrared", "gruneisen_parameter": -0.09, "slope_cm-1_per_GPa": -0.2, "kinetic_energy_and_motion": "O 56%, Ge 29%"}, {"frequency_cm-1": 216, "symmetry": "Ag", "allowed_in": "Raman", "gruneisen_parameter": -0.07, "slope_cm-1_per_GPa": -0.2, "kinetic_energy_and_motion": "Ge 38%, O 35%, Cu 26%"}, {"frequency_cm-1": 219, "symmetry": "Au", "allowed_in": "infrared", "gruneisen_parameter": -0.69, "slope_cm-1_per_GPa": -2.0, "kinetic_energy_and_motion": "O 73%, Cu 27%"}, {"frequency_cm-1": 229, "symmetry": "Eg", "allowed_in": "Raman", "gruneisen_parameter": -0.07, "slope_cm-1_per_GPa": -0.2, "kinetic_energy_and_motion": "O 50%, Cu 26%, Ge 24%"}, {"frequency_cm-1": 237, "symmetry": "Eu", "allowed_in": "infrared", "gruneisen_parameter": -0.26, "slope_cm-1_per_GPa": -0.8, "kinetic_energy_and_motion": "O 73%, Cu 22%"}, {"frequency_cm-1": 252, "symmetry": "Au", "allowed_in": "infrared", "gruneisen_parameter": 0.32, "slope_cm-1_per_GPa": 1.1, "kinetic_energy_and_motion": "O 39%, Ge 31%, Cu 29%"}, {"frequency_cm-1": 279, "symmetry": "Ag", "allowed_in": "Raman", "gruneisen_parameter": 0.08, "slope_cm-1_per_GPa": 0.3, "kinetic_energy_and_motion": "O 61%, Cu 21%, Ge 19%"}, {"frequency_cm-1": 280, "symmetry": "Eg", "allowed_in": "Raman", "gruneisen_parameter": 0.79, "slope_cm-1_per_GPa": 3.0, "kinetic_energy_and_motion": "Cu 53%, O 33%"}, {"frequency_cm-1": 291, "symmetry": "Eu", "allowed_in": "infrared", "gruneisen_parameter": 0.46, "slope_cm-1_per_GPa": 1.8, "kinetic_energy_and_motion": "Ge 47%, O 33%, Cu 21%"}, {"frequency_cm-1": 303, "symmetry": "Eu", "allowed_in": "infrared", "gruneisen_parameter": 0.15, "slope_cm-1_per_GPa": 0.6, "kinetic_energy_and_motion": "O 69%, Ge 20%"}, {"frequency_cm-1": 312, "symmetry": "Au", "allowed_in": "infrared", "gruneisen_parameter": 1.0, "slope_cm-1_per_GPa": 4.2, "kinetic_energy_and_motion": "O 50%, Ge 31%, Cu 19%"}, {"frequency_cm-1": 320, "symmetry": "Eg", "allowed_in": "Raman", "gruneisen_parameter": 0.55, "slope_cm-1_per_GPa": 2.4, "kinetic_energy_and_motion": "Ge 65%, Cu 19%, O 15%"}, {"frequency_cm-1": 330, "symmetry": "Ag", "allowed_in": "Raman", "gruneisen_parameter": 0.84, "slope_cm-1_per_GPa": 3.7, "kinetic_energy_and_motion": "O 62%, Cu 23%"}, {"frequency_cm-1": 350, "symmetry": "Eu", "allowed_in": "infrared", "gruneisen_parameter": 1.14, "slope_cm-1_per_GPa": 5.4, "kinetic_energy_and_motion": "O 53%, Cu 36%"}, {"frequency_cm-1": 358, "symmetry": "Au", "allowed_in": "infrared", "gruneisen_parameter": 0.47, "slope_cm-1_per_GPa": 2.3, "kinetic_energy_and_motion": "Ge 53%, O 24%, Cu 23%"}, {"frequency_cm-1": 368, "symmetry": "Ag", "allowed_in": "Raman", "gruneisen_parameter": 1.17, "slope_cm-1_per_GPa": 5.8, "kinetic_energy_and_motion": "Cu 44%, O 37%, Ge 19%"}, {"frequency_cm-1": 369, "symmetry": "Eg", "allowed_in": "Raman", "gruneisen_parameter": 0.81, "slope_cm-1_per_GPa": 4.0, "kinetic_energy_and_motion": "O 63%, Cu 26%"}, {"frequency_cm-1": 427, "symmetry": "Ag", "allowed_in": "Raman", "gruneisen_parameter": 1.23, "slope_cm-1_per_GPa": 7.1, "kinetic_energy_and_motion": "O 93%"}, {"frequency_cm-1": 498, "symmetry": "Eg", "allowed_in": "Raman", "gruneisen_parameter": 0.99, "slope_cm-1_per_GPa": 6.7, "kinetic_energy_and_motion": "O 93%"}, {"frequency_cm-1": 506, "symmetry": "Au", "allowed_in": "infrared", "gruneisen_parameter": 1.5, "slope_cm-1_per_GPa": 10.2, "kinetic_energy_and_motion": "O 86%"}, {"frequency_cm-1": 522, "symmetry": "Eu", "allowed_in": "infrared", "gruneisen_parameter": 1.21, "slope_cm-1_per_GPa": 8.5, "kinetic_energy_and_motion": "O 80%"}, {"frequency_cm-1": 538, "symmetry": "Ag", "allowed_in": "Raman", "gruneisen_parameter": 1.05, "slope_cm-1_per_GPa": 7.6, "kinetic_energy_and_motion": "O 79%, Ge 21%"}, {"frequency_cm-1": 548, "symmetry": "Eu", "allowed_in": "infrared", "gruneisen_parameter": 1.21, "slope_cm-1_per_GPa": 8.9, "kinetic_energy_and_motion": "O 82%"}, {"frequency_cm-1": 554, "symmetry": "Eg", "allowed_in": "Raman", "gruneisen_parameter": 1.26, "slope_cm-1_per_GPa": 9.4, "kinetic_energy_and_motion": "O 79%"}, {"frequency_cm-1": 570, "symmetry": "Ag", "allowed_in": "Raman", "gruneisen_parameter": 1.23, "slope_cm-1_per_GPa": 9.4, "kinetic_energy_and_motion": "O 88%"}, {"frequency_cm-1": 574, "symmetry": "Eu", "allowed_in": "infrared", "gruneisen_parameter": 0.99, "slope_cm-1_per_GPa": 7.6, "kinetic_energy_and_motion": "O 87%"}, {"frequency_cm-1": 575, "symmetry": "Au", "allowed_in": "infrared", "gruneisen_parameter": 0.91, "slope_cm-1_per_GPa": 7.0, "kinetic_energy_and_motion": "O 80%, Cu 16%"}, {"frequency_cm-1": 591, "symmetry": "Eg", "allowed_in": "Raman", "gruneisen_parameter": 1.04, "slope_cm-1_per_GPa": 8.3, "kinetic_energy_and_motion": "O 77%, Ge 18%"}, {"frequency_cm-1": 594, "symmetry": "Au", "allowed_in": "infrared", "gruneisen_parameter": 1.07, "slope_cm-1_per_GPa": 8.6, "kinetic_energy_and_motion": "O 72%, Ge 28%; stretches Ge–O"}, {"frequency_cm-1": 727, "symmetry": "Au", "allowed_in": "infrared", "gruneisen_parameter": 0.85, "slope_cm-1_per_GPa": 8.4, "kinetic_energy_and_motion": "O 90%; stretches Ge–O"}, {"frequency_cm-1": 735, "symmetry": "Eu", "allowed_in": "infrared", "gruneisen_parameter": 0.84, "slope_cm-1_per_GPa": 8.3, "kinetic_energy_and_motion": "O 85%; stretches Ge–O"}, {"frequency_cm-1": 741, "symmetry": "Ag", "allowed_in": "Raman", "gruneisen_parameter": 0.75, "slope_cm-1_per_GPa": 7.5, "kinetic_energy_and_motion": "O 85%; stretches Ge–O"}, {"frequency_cm-1": 744, "symmetry": "Eg", "allowed_in": "Raman", "gruneisen_parameter": 0.8, "slope_cm-1_per_GPa": 8.0, "kinetic_energy_and_motion": "O 88%; stretches Ge–O"}, {"frequency_cm-1": 763, "symmetry": "Au", "allowed_in": "infrared", "gruneisen_parameter": 1.07, "slope_cm-1_per_GPa": 11.0, "kinetic_energy_and_motion": "O 86%; stretches Ge–O"}, {"frequency_cm-1": 772, "symmetry": "Eu", "allowed_in": "infrared", "gruneisen_parameter": 0.94, "slope_cm-1_per_GPa": 9.8, "kinetic_energy_and_motion": "O 89%; stretches Ge–O"}, {"frequency_cm-1": 794, "symmetry": "Ag", "allowed_in": "Raman", "gruneisen_parameter": 0.45, "slope_cm-1_per_GPa": 4.8, "kinetic_energy_and_motion": "O 89%; stretches Ge–O"}, {"frequency_cm-1": 830, "symmetry": "Eg", "allowed_in": "Raman", "gruneisen_parameter": 0.89, "slope_cm-1_per_GPa": 10.0, "kinetic_energy_and_motion": "O 89%; stretches Ge–O"}, {"frequency_cm-1": 842, "symmetry": "Eu", "allowed_in": "infrared", "gruneisen_parameter": 0.44, "slope_cm-1_per_GPa": 5.0, "kinetic_energy_and_motion": "O 91%; stretches Ge–O"}, {"frequency_cm-1": 852, "symmetry": "Ag", "allowed_in": "Raman", "gruneisen_parameter": 1.0, "slope_cm-1_per_GPa": 11.5, "kinetic_energy_and_motion": "O 91%; stretches Ge–O"}, {"frequency_cm-1": 867, "symmetry": "Eg", "allowed_in": "Raman", "gruneisen_parameter": 0.39, "slope_cm-1_per_GPa": 4.6, "kinetic_energy_and_motion": "O 95%; stretches Ge–O"}, {"frequency_cm-1": 869, "symmetry": "Au", "allowed_in": "infrared", "gruneisen_parameter": 0.22, "slope_cm-1_per_GPa": 2.6, "kinetic_energy_and_motion": "O 95%; stretches Ge–O"}], "bulk_modulus_GPa": 74, "percent_change_of_axes_for_1_percent_of_volume": {"a": 0.32, "c": 0.35}}, "measured": ["Measured on CuGeO3 (Pmma): bulk modulus 40 GPa (energy-dispersive synchrotron X-ray diffraction).", "Measured on CuGeO3 (orthorhombic, Pmma): bulk modulus 39.5 GPa (hydrostatic pressure medium, high-pressure X-ray diffraction)."], "structure": {"cell": {"a": 14.896, "c": 7.981}, "sites": [["Cu", "18f", 0.0098, 0.4101, 0.4479], ["Ge", "18f", 0.0412, 0.8207, 0.5356], ["O", "18f", 0.0104, 0.7073, 0.4226], ["O", "18f", 0.0469, 0.5474, 0.3734], ["O", "18f", 0.0732, 0.1826, 0.4002]], "relaxed_in": "r²SCAN", "starting_structure": "a calculated one from the Materials Cloud three-dimensional crystals database, as copied in the data set Massive Atomic Diversity"}, "ground_state": {"method": "r²SCAN", "program": "dft", "energy_above_hull_meV_per_atom": 53, "magnetic_order": "antiferromagnetic"}, "notes_on_the_results": {"notes": ["A separate calculation of its harmonic spectrum, by frozen waves, found no imaginary mode at its own wavevectors.", "The remaining notes are on the crystal's structure and ground state.", "Another structure of this formula, a measured one (COD 1539510) in space group Pmma, lies 17 meV per atom below the crystal.", "Without a U, the gap in r²SCAN of a compound with moments on an open d shell can be several times too narrow."]}, "run_times": {"this_property": ["r²SCAN relaxation in a fixed cell, 7 runs (60 atoms, 54 k-points, spin-polarised): from 59 s (2 steps) to 95 s (5 steps) on 16 vCPUs (AMD EPYC), summing to 8.6 min.", "r²SCAN finite-difference Γ-point phonons with their ground state, 3 runs (60 atoms, 3×3×3 k-mesh, spin-polarised): 31 to 39 min each on 16 vCPUs (AMD EPYC), summing to 1.7 h.", "Together these used 30 vCPU-hours."]}}